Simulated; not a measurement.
{"formula": "Cu2MgSiS4", "space_group": "Pmn2_1", "property": "point defect", "of": {"defect": "S vacancy", "site": ["S", "2a", 0, 0.3587, 0.889]}, "method": {"name": "DD-RSH-CAM supercell at one k-point, with the atoms held where r²SCAN left them after a search in PBEsol, and corrected for its size", "program": "VASP 6.6.1, with our DFT code for the band gap and the permittivities, and pydefect 0.10.1 for the correction", "known_error": "Seven anion vacancies' levels were 0.2 eV from measured ones on average."}, "notes": ["Only the nearest neighbours are listed, so longer bonds may be left out.", "The remaining notes are on the crystal's structure and ground state.", "r²SCAN puts Cu's and Ag's filled d levels too high, so such a compound's gap is typically 0.6 to 1.1 eV too narrow, and can close."], "caution": "Some of these results are doubtful; see the notes after them.", "values": {"host_band_gap_eV": 3.83, "stable_charges": [2, 0, -1, -2], "further_charges_may_be_stable": true, "transition_levels": [{"charges": "+2/0", "above_valence_band_eV": 0.74, "below_conduction_band_eV": 3.09}, {"charges": "0/-1", "above_valence_band_eV": 2.89, "below_conduction_band_eV": 0.94}, {"charges": "-1/-2", "above_valence_band_eV": 3.37, "below_conduction_band_eV": 0.46}]}, "structure": {"cell": {"a": 7.543, "b": 6.406, "c": 6.17}, "sites": [["Cu", "4b", 0.2479, 0.1766, 0], ["Mg", "2a", 0, 0.3439, 0.4897], ["Si", "2a", 0, 0.678, 0.9919], ["S", "2a", 0, 0.3587, 0.889], ["S", "2a", 0, 0.6953, 0.3389], ["S", "4b", 0.2284, 0.8379, 0.8691]], "relaxed_in": "r²SCAN", "starting_structure": "a measured one from the Crystallography Open Database"}, "ground_state": {"method": "r²SCAN", "program": "our DFT code", "energy_above_hull_meV_per_atom": 2, "magnetic_order": "none"}, "notes_on_the_results": {"notes": ["Charges from +2 to −2 were calculated, in a supercell of 64 atoms whose images lie 11.7 Å apart. There, at one mean-value k-point, away from Γ, VASP relaxed 15 defect structures with PBEsol, and then, with r²SCAN, the best at each charge that the defect held. A relaxation stops, often at its first step in the second functional, once it is predicted to gain under 4 meV more in the first or 8 meV in the second, and that gain is counted. One that runs out of steps may have up to 50 meV left. The size correction (after Kumagai and Oba) uses a static permittivity of 7.8 to 8.3 by axis. Of three sites it is on the one that is lowest at a charge of +2, by 0.04 and 0.54 eV in PBEsol. Its other charges were started only there, and on another site its levels may differ.", "VASP then ran DD-RSH-CAM on five of the defect's structures and on the perfect cell, with the atoms held. Those are the states that were stable in r²SCAN or might become so, and the hybrid hasn't tested any other charge. The valence-band top is the perfect cell's highest level, moved by r²SCAN's step from its k-point to the true top, and the gap of 3.8 eV is DD-RSH-CAM's by our DFT code. DD-RSH-CAM's share of exact exchange falls from 100% at short range to 17% at long range, which is the inverse of the crystal's electronic permittivity, and is half way between at 0.4 Å. In our tests DD-RSH-CAM gives Cu₂O its measured gap, but makes those of CuCl, CuBr and CuI 0.5 to 0.8 eV too wide.", "As the Fermi level rises through the gap, the defect's charge seems to go from +2 to 0, then −1, then −2. (+2/0) lies 0.74 eV above the valence-band top and 3.09 eV below the conduction-band bottom. It takes more than one electron at once (negative U), and there the charge +1 lies 0.37 eV higher. (0/−1) lies 2.89 eV above the valence-band top and 0.94 eV below the conduction-band bottom. (−1/−2) lies 3.37 eV above the valence-band top and 0.46 eV below the conduction-band bottom.", "Counting from the valence-band top, the study from r²SCAN's energies, in HSE06's gap of 3.1 eV, has (+2/0) at 0.49 eV; (0/−1) at 2.25 eV; (−1/−2) at 2.70 eV. That puts (+2/0) 2.57 eV, (0/−1) 0.81 eV and (−1/−2) 0.37 eV below HSE06's conduction-band bottom.", "At a charge of +2, one Si atom nearby moves 1.0 Å away from the site, and then has 3 S at 2.09 Å. At a charge of 0, its nearest Si (at first 2.14 Å away) moves about 0.3 Å inwards, its 2 nearest Cu (at first 2.31 Å away) move about 0.55 Å outwards, and its nearest Mg (at first 2.47 Å away) moves about 0.45 Å inwards. At a charge of −1, with one unpaired electron and 71% of the atoms' spin on two Cu, one Si, one Mg and one S, one Cu atom nearby moves 1.2 Å towards the site, and then has 1 Si at 2.33 Å, 1 Cu at 2.54 Å, 2 S at 2.65 Å and 1 Mg at 2.74 Å. At a charge of −2, one Cu atom nearby moves 1.3 Å towards the site, and then has 1 Si at 2.26 Å, 1 Cu at 2.47 Å, 1 Mg at 2.65 Å and 2 S at 2.65 to 2.69 Å.", "At a charge of +2, DD-RSH-CAM leaves a force of 0.9 eV/Å, net of any in the perfect cell, on an atom, so that state might gain up to some tenths of an eV by relaxing.", "The study in r²SCAN has these doubts, which the hybrid hasn't tested. A separate search, for the crystal's doping limits, found this defect lower, with a formation energy at the valence-band top of 7.19 eV at a charge of −2, though perhaps on another site. So a stable charge or a level may be missing or wrong here."]}, "run_times": {"this_property": ["Our DFT code, r²SCAN DFPT permittivity and Born charges with their ground state (16 atoms, 54 k-points, further k-points of its own for the field's response): 2.8 min on 4 vCPUs (Intel Xeon 6975P-C).", "Our DFT code, RPA@r²SCAN dielectric matrix at one q-point with its ground state (16 atoms, 2 k-points, 1,244 empty bands, 150 eV screening cutoff): 35 s on 16 vCPUs (AMD EPYC).", "Our DFT code, DD-RSH-CAM single point (16 atoms, 36 k-points): 1.8 min on 16 vCPUs (AMD EPYC).", "Our DFT code, DD-RSH-CAM's screened stand-in single point with band energies (16 atoms, 36 k-points, bands at 3 k-points): 2.3 min on 16 vCPUs (AMD EPYC).", "Our DFT code, r²SCAN single point (16 atoms, 36 k-points): 9 s on 4 vCPUs (AMD EPYC).", "Our DFT code, HSE06 single point with band energies (16 atoms, 36 k-points, bands at 3 k-points): 84 s on 16 vCPUs (AMD EPYC).", "Our DFT code, r²SCAN single point with band energies (16 atoms, 64 k-points, bands at 4 k-points): 11 s on 4 vCPUs (AMD EPYC).", "Our DFT code, r²SCAN DFPT Γ-point phonons, permittivity and Born charges with their ground state (16 atoms, 54 k-points, further k-points of its own for the field's response): 63 s on 16 vCPUs (AMD EPYC).", "pydefect, finite-size charge corrections, 20 runs: 2 to 3 s each on 4 vCPUs, summing to 42 s.", "Its runs, timed or not, include those on the perfect crystal, and the semilocal search for the defect's structures."]}}